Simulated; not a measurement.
{"formula": "MgIrPdGa", "space_group": "Pmmm", "property": "electric field gradients and quadrupole couplings", "method": {"name": "r²SCAN", "program": "our DFT code", "known_error": "These runs use's own PAW data, which differ from the ground state's."}, "notes": ["The gradients are for atoms at rest. Vzz is the tensor's principal value of largest size. A coupling is the size of eQVzz/h, for the isotope's tabulated quadrupole moment Q (Stone, IAEA, INDC(NDS)-0833, 2021).", "Spin–orbit coupling is left out, which can move the gradients at and beside Ir. In our tests it moved some heavy elements' by next to nothing, and Bi's in Bi₂Se₃ by over half."], "caution": "Some of these results are doubtful; see the notes after them.", "structure": {"cell": {"a": 3.044, "b": 4.273, "c": 4.427}, "sites": [["Mg", "1a", 0, 0, 0], ["Ir", "1d", 0.5, 0, 0.5], ["Pd", "1f", 0.5, 0.5, 0], ["Ga", "1g", 0, 0.5, 0.5]], "relaxed_in": "r²SCAN", "starting_structure": "a calculated one from the Alexandria database"}, "values": {"sites": {"Mg": {"Vzz_1e21_V_per_m2": 1.2, "asymmetry": 0.02, "isotope": "25Mg", "quadrupole_coupling_size_MHz": 5.79, "highest_NQR_line_MHz": 1.74}, "Ir": {"Vzz_1e21_V_per_m2": -4.73, "asymmetry": 0.05, "Vzz_axis": "along a", "isotope": "191Ir", "quadrupole_coupling_size_MHz": 93.4, "highest_NQR_line_MHz": 46.7}, "Pd": {"Vzz_1e21_V_per_m2": 4.39, "asymmetry": 0.6, "isotope": "105Pd", "quadrupole_coupling_size_MHz": 70.1, "highest_NQR_line_MHz": 19.8}, "Ga": {"Vzz_1e21_V_per_m2": -6.27, "asymmetry": 0.33, "isotope": "69Ga", "quadrupole_coupling_size_MHz": 25.9, "highest_NQR_line_MHz": 13.2}}}, "ground_state": {"method": "r²SCAN", "program": "our DFT code", "energy_above_hull_meV_per_atom": 0, "magnetic_order": "none"}, "notes_on_the_results": {"notes": ["By Löwdin's projections in our DFT code, Ir's d orbitals hold 8.37 electrons, and dxy + dx²−y² − (dxz + dyz)/2 − dz² is +0.11, with z along the axis of Vzz. These counts move charge from anions to cations, so they compare only between sites with like neighbours, and to about 0.03 electron. A positive imbalance makes Vzz more positive, but uneven p orbitals, which aren't counted, often outweigh it.", "The gradient at Pd is what is left of large parts that cancel. In our repeats of gradients over 0.3 × 10²¹ V/m² that passed our other checks, our DFT code's and VASP's sizes differed by over a quarter at 3 of 36 sites of Pd.", "The gradient at Ir is less sure than the known error says.", "At Mg, Pd and Ga, a coarser mesh of k-points may change the gradient by up to a quarter, or by 0.04 × 10²¹ V/m² where it is small."]}, "run_times": {"this_property": ["Our DFT code, r²SCAN single point with electric field gradients (4 atoms, 16,848 k-points): 2.5 min on 4 vCPUs (Intel Xeon).", "Our DFT code, r²SCAN single point with electric field gradients on a coarser k-mesh as a check (4 atoms, 6,720 k-points): 95 s on 4 vCPUs (Intel Xeon).", "Our DFT code, r²SCAN single point (4 atoms, 3,630 k-points): 37 s on 4 vCPUs (AMD EPYC).", "Together these used 19 vCPU-minutes."]}}